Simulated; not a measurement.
{"formula": "CuMgVO4", "space_group": "Cmcm", "property": "Seebeck coefficient against doping and temperature", "of": {"carriers": "holes"}, "method": {"name": "Boltzmann equation at a constant relaxation time, on r²SCAN's bands with spin–orbit coupling", "program": "The DFT code and BoltzTraP2 26.3.1"}, "notes": ["BoltzTraP2 interpolated the bands from 171 k-points that symmetry leaves distinct, and misses further points near the edges by about 3 meV.", "Each mass is that of one parabolic band with as many holes and the same conductivity or Seebeck coefficient. Those are of the holes alone, and count the undoped crystal's own among them.", "The values without an axis are for grains of all orientations side by side.", "While one sign of carrier conducts, the coefficient depends on how the relaxation time changes with energy, and not on its length. The second set of values has scattering in proportion to the density of states, which in doped crystals missed measurements by more, nearly always falling short, and sometimes had the wrong sign.", "Doping only moves the Fermi level in the static crystal's bands, which is crude at 10²¹ per cm³. Phonon drag and polarons are left out, and whether the crystal can be so doped or so heated isn't calculated.", "The remaining notes are on the crystal's structure and ground state.", "r²SCAN binds monovalent Cu in oxides too weakly against divalent Cu and the metal, by about 0.1 eV for each Cu atom in our test against measurement. So it makes Cu₂O unstable against CuO and Cu, though the real one is stable.", "r²SCAN puts Cu's and Ag's filled d levels too high, so such a compound's gap is typically 0.8 to 1.5 eV too narrow, and can close."], "caution": "Some of these results are doubtful; see the notes after them.", "values": {"net_doping_per_cm3": [1e+18, 1e+19, 1e+20, 1e+21], "seebeck_coefficient_microvolt_per_K": {"300 K": [774, 576, 379, 191], "600 K": [836, 638, 440, 241], "900 K": [669, 660, 465, 266]}, "seebeck_coefficient_with_scattering_by_density_of_states_microvolt_per_K": {"300 K": [685, 488, 296, 146], "600 K": [805, 606, 409, 220], "900 K": [590, 641, 447, 250]}, "seebeck_coefficient_by_axis_microvolt_per_K": {"a": {"300 K": [799, 601, 403, 210], "600 K": [853, 654, 456, 256], "900 K": [730, 673, 477, 277]}, "b": {"300 K": [781, 583, 386, 198], "600 K": [843, 645, 446, 248], "900 K": [814, 667, 469, 269]}, "c": {"300 K": [762, 564, 367, 180], "600 K": [825, 627, 429, 231], "900 K": [546, 650, 457, 258]}}, "conductivity_over_relaxation_time_1e18_per_ohm_m_s": {"300 K": [0.0088, 0.088, 0.87, 8.4], "600 K": [0.0074, 0.074, 0.74, 7.2], "900 K": [0.0085, 0.062, 0.62, 6.0]}, "conductivity_over_relaxation_time_by_axis_1e18_per_ohm_m_s": {"a": {"300 K": [0.0038, 0.038, 0.39, 4.0], "600 K": [0.0038, 0.038, 0.38, 3.8], "900 K": [0.0045, 0.034, 0.34, 3.4]}, "b": {"300 K": [0.0089, 0.089, 0.88, 8.6], "600 K": [0.0079, 0.079, 0.79, 7.8], "900 K": [0.0086, 0.069, 0.68, 6.7]}, "c": {"300 K": [0.014, 0.14, 1.4, 12], "600 K": [0.01, 0.1, 1.0, 9.9], "900 K": [0.012, 0.084, 0.84, 8.0]}}, "undoped_seebeck_coefficient_microvolt_per_K": {"600 K": 373, "900 K": 255}, "undoped_seebeck_coefficient_with_scattering_by_density_of_states_microvolt_per_K": {"600 K": 166, "900 K": 95}, "undoped_seebeck_coefficient_by_axis_microvolt_per_K": {"a": {"600 K": 468, "900 K": 408}, "b": {"600 K": 1043, "900 K": 752}, "c": {"600 K": 51, "900 K": -9}}, "undoped_conductivity_over_relaxation_time_1e18_per_ohm_m_s": {"600 K": 4.4e-05, "900 K": 0.0052}, "undoped_conductivity_over_relaxation_time_by_axis_1e18_per_ohm_m_s": {"a": {"600 K": 2.2e-05, "900 K": 0.0025}, "b": {"600 K": 3.4e-05, "900 K": 0.004}, "c": {"600 K": 7.7e-05, "900 K": 0.009}}, "undoped_carriers_of_each_sign_per_cm3": {"600 K": 3800000000000000.0, "900 K": 5.3e+17}, "fermi_level_below_the_valence_band_top_eV": {"300 K": [-0.16, -0.1, -0.04, 0.03], "600 K": [-0.38, -0.27, -0.15, -0.02], "900 K": [-0.61, -0.45, -0.27, -0.08]}, "conductivity_mass_in_electron_masses": {"300 K": [3.2, 3.2, 3.2, 3.4], "600 K": [3.8, 3.8, 3.8, 3.9], "900 K": [4.5, 4.5, 4.5, 4.7]}, "seebeck_mass_in_electron_masses": {"300 K": [8.8, 8.8, 8.8, 8.9], "600 K": [7.1, 7.1, 7.1, 6.8], "900 K": [5.8, 5.8, 5.8, 5.5]}, "highest_power_factor_over_relaxation_time_1e10_W_per_m_K2_s": {"300 K": 31, "600 K": 42, "900 K": 43}, "doping_at_that_power_factor_per_cm3": {"300 K": 1e+21, "600 K": 1e+21, "900 K": 1e+21}, "seebeck_coefficient_at_that_power_factor_microvolt_per_K": {"300 K": 191, "600 K": 241, "900 K": 266}, "gap_of_these_bands_eV": 1.34}, "structure": {"cell": {"a": 5.7, "b": 8.624, "c": 6.246}, "sites": [["Cu", "4c", 0, 0.3362, 0.25], ["Mg", "4a", 0, 0, 0], ["V", "4c", 0, 0.6436, 0.25], ["O", "8f", 0, 0.2412, 0.5299], ["O", "8g", 0.2479, 0.0231, 0.25]], "relaxed_in": "r²SCAN", "starting_structure": "a calculated one from the Materials Project"}, "ground_state": {"method": "r²SCAN", "program": "dft", "energy_above_hull_meV_per_atom": 19, "magnetic_order": "none"}, "notes_on_the_results": {"notes": ["The undoped crystal's own electrons and holes change the coefficient by 10 μV/K or more up to 10¹⁸ per cm³ at 900 K, and the second set's often at heavier doping and lower temperature too. Those values hang on the gap, and on giving electrons and holes the same relaxation time. r²SCAN usually makes a gap too narrow. HSE06 gives these bands a gap of 2.62 eV.", "The bands have a gap of 1.34 eV, against a gap of 1.35 eV without spin–orbit coupling.", "Within 0.3 eV of their top, the valence bands have maxima at a point near k = (0, 1, 0.38) (2 valleys), at the zone-boundary point k = (0, 1, 0.5) (one valley, 0.03 eV lower), at a point near k = (0, 1, 0.37) (2 valleys, 0.27 eV lower) and at the zone-boundary point k = (0, 1, 0.5) (one valley, 0.28 eV lower). Here k is in the reciprocal axes of the conventional cell. Valleys with a barrier of under 15 meV between them count as one.", "The undoped values hang on the gap, and the coefficient above all on the assumption that electrons and holes have the same relaxation time. At 600 K they hold only for a perfect crystal, since a real one's defects can outnumber so few carriers. At 600 K the coefficient can be tens of μV/K off, since the sums count no state over 18 kT from the Fermi level. At 300 K the gap is too wide for the sums to give them.", "The highest power factor is sought among the dopings of 10¹⁷ to 10²¹ per cm³ that give the coefficient the carriers' own sign, and leave the Fermi level within 0.5 eV of the gap. At 300, 600 and 900 K it is still rising at one of those limits."], "on_the_method": {"known_error": "In our only tests with gaps over 1 eV in r²SCAN, on three oxides and TiCoSb, whose gaps reach 2.2 eV, it fell short of all 14 measured coefficients, typically by a third."}}, "run_times": {"this_property": ["r²SCAN+SOC single point with band energies, 2 runs (14 atoms, 60 k-points): 24 s (bands at 147 k-points) and 26 s (bands at 64 k-points) on 16 vCPUs (AMD EPYC).", "BoltzTraP2, band interpolation and Boltzmann transport (14 atoms, 14 bands, 171 irreducible k-points): 6 s on 4 vCPUs (AMD EPYC).", "BoltzTraP2, band interpolation and search for valleys (14 atoms, 14 bands, 171 irreducible k-points): 3 s on 4 vCPUs (AMD EPYC).", "Together these used 14 vCPU-minutes."]}}